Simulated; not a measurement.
{"formula": "Ti4CrIn3", "space_group": "P4/mmm", "property": "magnetic ground state among collinear orders", "method": {"name": "r²SCAN", "program": "dft", "known_error": "On metals of V to Ni other than oxides and halides in our tests, it told rightly whether a magnet has a net moment or is an antiferromagnet in 82 of 96, made strong magnets' net moments 14% too large on average, and gave moments to 13 of 22 that have no magnetic order. Its competing phases and elements may have used any of our builds. Put on one zero, their energies agreed within 0.13 meV per atom in nine of ten, but about one magnetic run in fifty ended in another state."}, "notes": ["The moments are spins alone, and a site's is that within a sphere whose radius is about 0.4 of its atom's shortest bond.", "A label such as Ti1 counts that element's sites, in the structure's order.", "The polarisation is averaged over about 0.1 eV.", "Moments that are too large can reverse the polarisation's sign, as they do in iron.", "r²SCAN puts the magnetic metals Cr, Fe and Co too low in energy beside many of their compounds, so one that has been made can seem unstable, most of all where that element is among its competing phases.", "In our tests r²SCAN made most magnetic metals' net moments too large, a few by over half. A weak moment can be several times too large, and even a large one may not be real."], "caution": "Some of these results are doubtful; see the notes after them.", "structure": {"cell": {"a": 3.11, "c": 14.703}, "sites": [["Ti", "2g", 0, 0, 0.0927], ["Ti", "2g", 0, 0, 0.3623], ["Cr", "1c", 0.5, 0.5, 0], ["In", "1d", 0.5, 0.5, 0.5], ["In", "2h", 0.5, 0.5, 0.2291]], "relaxed_in": "r²SCAN", "starting_structure": "a calculated one from the Alexandria database"}, "values": {"magnetic_order": "ferrimagnetic", "kind_of_order_is_decided_in_this_method": false, "net_moment_μB_per_formula_unit": 0.4, "magnetisation_T": 0.033, "site_moments_μB": {"Ti1": 0.44, "Ti2": 0.06, "Cr": -0.87}, "spin_polarisation_at_fermi_level_percent": 20, "list_of_orders": [{"order": "the ground state's order (spins opposed in all of the Cr–Ti1 pairs at 2.59 Å)", "energy_meV_per_magnetic_atom": 0}, {"order": "the ground state's order (spins opposed in all of the Cr–Ti1 pairs at 2.59 Å) with other moments on Ti and Cr", "energy_meV_per_magnetic_atom": 0.0}, {"order": "spins opposed in all of the Ti2–Ti2 pairs at 3.11 Å and none at 4.05 Å (no moment on Cr)", "energy_meV_per_magnetic_atom": 13.4}]}, "ground_state": {"method": "r²SCAN", "program": "dft", "energy_above_hull_meV_per_atom": 41}, "notes_on_the_results": {"notes": ["By their coarse meshes of k-points, the list's energies can be several meV off.", "The magnetic order is undecided, since the lowest states are too close to rank with confidence. One of them has opposed spins and no net moment, and the values are for another. Spins are opposed in all of the Cr–Ti1 pairs at 2.59 Å and in none of the Ti1–Ti1 pairs at 2.73 Å.", "This is the lowest state found from 19 collinear starts. The list's distances and energies, per magnetic atom, are from rougher runs with fewer k-points, on the structure relaxed from parallel spins. Some spins of a parallel start turned over by themselves, so there is no relaxed parallel state to compare with. The list leaves out further states, from +14.0 up. The atoms that count as magnetic here are half of the Ti and all of the Cr."]}}